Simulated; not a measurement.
{"formula": "BaSrNbO4", "space_group": "I4mm", "property": "Bader charges", "method": {"name": "r²SCAN, with Bader's analysis of the density", "program": "our DFT code", "known_error": "In our tests on over 100 crystals, our DFT code's and VASP's mean charges of an element differed by 0.01 e in the median, and by about 0.3 e at most, in perchlorates, where our DFT code's match a calculation with all the electrons."}, "notes": ["Sites are numbered by element in the order of the structure's list, and are given only where an element's atoms differ by 0.05 e or more.", "A Bader charge is not an oxidation state: in a salt it's usually smaller, and in an alloy it also counts how the atoms share the space.", "Our own script averages the atoms' charges, and gives any maximum of the density on a bond between two like atoms of a non-metal or metalloid to those atoms.", "Electrons between the atoms, as in an electride, count as an atom's unless the density has a maximum there.", "The remaining notes are on the crystal's structure and ground state.", "Without a U, r²SCAN can turn an insulating oxide or halide with moments into a metal.", "r²SCAN can give a metal moments that are too large, or that the real one lacks, and can choose the wrong order."], "values": {"mean_charges_e": {"Ba": 1.51, "Sr": 1.6, "Nb": 2.46, "O": -1.39}, "charges_of_unlike_sites_e": {"O1": -1.43, "O2": -1.42, "O3": -1.36}, "mean_basin_volumes_Å3": {"Ba": 22.8, "Sr": 17.6, "Nb": 9.9, "O": 14.3}}, "structure": {"cell": {"a": 4.047, "c": 13.132}, "sites": [["Ba", "2a", 0, 0, 0], ["Sr", "2a", 0, 0, 0.2937], ["Nb", "2a", 0, 0, 0.6503], ["O", "2a", 0, 0, 0.4882], ["O", "2a", 0, 0, 0.8067], ["O", "4b", 0, 0.5, 0.153]], "relaxed_in": "r²SCAN", "starting_structure": "a calculated one from the Alexandria database"}, "ground_state": {"method": "r²SCAN", "program": "our DFT code", "energy_above_hull_meV_per_atom": 56, "magnetic_order": "antiferromagnetic"}, "run_times": {"this_property": ["Our DFT code, r²SCAN single point with Bader charges (14 atoms, 400 k-points, spin-polarised): 15 s on 16 vCPUs (AMD EPYC)."]}}